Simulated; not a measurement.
{"series": "Guests put into the same voids of amorphous Ni₅₅W₄₅, in which only the guest changes", "guest": "Si", "host": "amorphous Ni₅₅W₄₅", "what": "One extra Si atom, put in turn into each cell's roomiest void and the roomiest that lies 4.5 Å or more from that, and the lowest way that was found out of the place in which it comes to rest. That can be the site of a host atom, which it has pushed away. These are single hops, often uphill or with neighbours moving too, and not a path across the film.", "method": "Plane-wave PAW DFT in our DFT code, in neutral cells at the host's own lattice, with a Gaussian smearing of 0.1 eV and no vibrational terms. r²SCAN relaxed the atoms to about 0.025 eV/Å, and ran climbing-image elastic bands to 0.06, at the one k-point (¼, ¼, ¼) and without the program's default test that a top has only one unstable direction. Its energies are single points with a search for lower electronic states, on a shifted 2×2×2 mesh, with a smooth cutoff centred on 510 eV, and are extrapolated to no smearing. PBEsol and RPBE have the same structures, scaled to the host's volume in that functional, with no relaxation or search of their own, so a very low barrier can come out negative. They start from r²SCAN's state, or for a foreign guest from V to Ni afresh, with a moment on it.", "search": "The learned potential PET-MAD-S 1.6 let the guest fall, up to six times, to any lower state that it found within 2 Å or behind a barrier under 0.3 eV. It then pulled it in up to 16 directions until it rested in a well 2 Å or more away, and relaxed up to six of those paths. r²SCAN ran up to four of the lowest. From r²SCAN's start, another learned potential then made bands to up to 32 points around the guest, and r²SCAN ran up to three of the lowest. Where r²SCAN met a lower start, both searches proposed again from there, for up to six rounds in all. r²SCAN's lowest band from the last start that moves the guest 1.8 Å or more is given, with any that ends in a well preferred. In 1 of the voids a like guest's result pointed to a much lower path or site, so its path, or its whole structure with this guest in its place, was tried too, with more rounds from any lower start. ", "definitions": "The solution energy is the cell's with the guest, less the host's and that of an atom of the guest's element. Where the host relaxed to a lower state once the guest was taken out, that state is the reference (host_settled_by_eV). The barrier is the path's top over its start, and the top over the element is the sum of those two. Any settling of the glass along the path counts in its top and end. An element's reference is its crystal, relaxed in each functional: diamond-type Si. A rate is (kT/h) exp(−barrier/kT), with that prefactor assumed, for a guest that is already at the start. It ignores the hop back, and so is no rate of diffusion. Neighbours lie within 0.45 Å of the sum of the two covalent radii. Charges and volumes are Bader's, and are null where the program warned of unstable basins at or beside the guest, and for Be, whose charges proved erratic. Moments are Hirshfeld's, and in a host that is otherwise no magnet a small one on the cell alone may be an artefact. atoms_near lists those within 3.6 Å of the guest, by their x, y and z from it in Å. band is at the one k-point, and gives each image's distance of the guest from its start in Å, and its energy in eV. Of the other bands, an unfinished one was usually stopped as too high, so its top is no saddle, and one to no well ends under 0.05 eV below its top. band's_warnings are the program's own codes. estimated_change_at_a_relaxed_volume_eV comes from the pressures and the bulk modulus, and isn't included in any value.", "lab_check": "This missed its check. In 16 scored cases in glasses of metals alone, the main method's mean barrier was on average 48% from the measured activation energy of diffusion (Hahn et al., 1987; Dörner and Mehrer, 1991; Sharma et al., 1994; Faupel et al., 2003; Rigoni et al., 2024), and too low in all, where our mark was 20%. So these single hops' barriers and rates shouldn't be taken for those of long-range diffusion. Changes between guests in one glass were off by a mean of 0.18 eV, or 65% of their measured size, and 8 of the 8 over 0.3 eV had the right sign. Ag's mean barrier in CuZr was 32% over a doubtful measurement that we had set aside beforehand. No solution energy was checked.", "known_errors": "Sites differ, so in nitrides and carbides a case's mean solution energy has a standard error of about 0.24 eV (34% of its typical size), and its mean barrier one of 0.23 eV (18%). In other hosts those are 0.16 eV (26%) and 0.18 eV (16%). A missed path leaves a barrier too high, and a missed site leaves a solution energy too high and usually its barrier too low. A settling of the glass that no run exposed counts as binding, and leaves a solution energy too low. The later rounds of the search lowered the first round's top by over 0.1 eV in 161 of 791 voids. In 5% of hops the motion across the top is chiefly the host's, so the barrier of the guest's own step may differ. In 15 cases, a search twice as hard from another seed moved 90 solution energies by a mean of 0.24 eV (31% of their mean size): 22 down and 14 up by over 0.1 eV, and at worst by 2.0. It moved 88 barriers by a mean of 0.29 eV (22% of their mean size): 22 down and 24 up by over 0.1 eV, and at worst by 2.5. It moved those 15 cases' mean barriers by a mean of 0.16 eV (12% of their mean size). Going from the one k-point to the mesh moved 1309 barriers of voids and vacancies by a mean of 0.05 eV (5% of their mean size), and a 3×3×3 mesh then moved 16 voids' barriers by a mean of 0.02 eV (1% of their mean size). VASP's r²SCAN, on the same structures, differed from 23 barriers by a mean of 0.005 eV (0.5% of their mean size). The test of a top's order left 13 voids' barriers unchanged, 12 of them in metallic glasses. Three more, in trial cells of nitrides, gave no comparison, as the repeat found a lower start. No larger cell was tried.", "the_host": {"cells": "3 periodic cells with no surface, chosen from four or five for a low energy and no strong Bragg peak, though so small a cell can be partly ordered or demixed. Learned potentials quenched them from the melt (NEP89, under 1 GPa, at about 2 and 30 K/ps; PET-MAD-S 1.6 at about 60 K/ps). The learned PET-MAD-S 1.6 annealed each briefly and kept whichever of 520 or more local disturbances, swaps of unlike atoms among them, lowered it, and r²SCAN relaxed it to about zero stress. Such a glass can still settle further, and a deposited film can be more porous, less pure or crystalline.", "atoms_in_a_cell": {"Ni": 55, "W": 45}, "in_r²SCAN_without_spin": {"density_g_cm3": 14.75, "one_cell's_rough_bulk_modulus_GPa": 280, "states_at_the_Fermi_level_per_eV_and_atom": 0.85, "mean_Bader_charges_e": {"Ni": -0.38, "W": 0.46}}}, "over_the_voids": {"solution_energy_eV": {"count": 6, "mean": {"PBEsol": -1.27, "RPBE": -1.0}, "r²SCAN's_range": [-2.18], "methods'_agreement_beyond_0.05_eV": {"on_each_member's_sign": {"agree": 6, "disagree": 0}, "on_each_pair's_order": {"agree": 14, "disagree": 0, "too_close_to_tell": 1}}}, "barrier_eV": {"count": 6, "mean": {"r²SCAN": 1.65, "PBEsol": 1.67, "RPBE": 1.46}, "r²SCAN's_range": [0.68, 2.35], "r²SCAN's_standard_error": 0.23, "methods'_agreement_beyond_0.05_eV": {"on_each_member's_sign": {"agree": 6, "disagree": 0}, "on_each_pair's_order": {"agree": 13, "disagree": 0, "too_close_to_tell": 2}}}, "top_over_the_element_eV": {"count": 6, "mean": {"r²SCAN": 0.5, "PBEsol": 0.4, "RPBE": 0.45}, "r²SCAN's_range": [-0.26], "r²SCAN's_standard_error": 0.27, "methods'_agreement_beyond_0.05_eV": {"on_each_member's_sign": {"agree": 5, "disagree": 1}, "on_each_pair's_order": {"agree": 13, "disagree": 1, "too_close_to_tell": 1}}}}, "voids": [{"cell": 1, "solution_energy_eV": {"r²SCAN": -1.53, "PBEsol": -1.68, "RPBE": -1.4}, "end_over_start_eV": {"PBEsol": -0.31, "RPBE": -0.25}, "log10_of_the_hop's_rate_per_s": {"100 °C": {"r²SCAN": -9.3, "PBEsol": -9.1, "RPBE": -5.7, "spread": 3.6}, "400 °C": {"r²SCAN": 0.9, "PBEsol": 1.0, "RPBE": 2.9, "spread": 2.0}}, "in_r²SCAN": {"start's_distance_from_the_void_Å": 0.8, "at_the_start": {"neighbours": {"Ni": {"count": 4, "shortest_Å": 2.13, "mean_Å": 2.36}, "W": {"count": 6, "shortest_Å": 2.42, "mean_Å": 2.67}}, "charge_e": 0.18, "volume_Å³": 11.3, "moment_μB": 0.0, "cell's_moment_μB": 1.4}, "host_atoms_displaced_over_1_Å_at_the_start": {"Ni": 3, "W": 1}, "rise_in_the_cell's_pressure_on_insertion_GPa": 2.13, "estimated_change_at_a_relaxed_volume_eV": {"solution_energy": -0.07, "barrier": -0.07}, "at_the_top": {"neighbours": {"Ni": {"count": 4, "shortest_Å": 2.13, "mean_Å": 2.36}, "W": {"count": 4, "shortest_Å": 2.42, "mean_Å": 2.48}}, "charge_e": 0.0, "volume_Å³": 11.8, "moment_μB": 0.0, "atoms_near": "Ni -0.74 -1.07 1.69; Ni -0.41 2.28 0.40; Ni 1.84 -1.38 0.61; W 1.57 1.48 -1.10; W -1.40 -1.71 -1.07; W -1.38 1.07 -1.80; W 1.57 0.93 1.77; Ni 0.89 -0.65 -2.31; Ni -2.66 1.30 0.48; Ni -0.82 1.66 2.62; Ni 1.11 -2.85 -1.38; Ni 3.42 0.31 0.06; W 0.44 -3.38 0.90"}, "moving_most_across_the_top": "the guest", "at_the_end": {"neighbours": {"Ni": {"count": 4, "shortest_Å": 2.17, "mean_Å": 2.23}, "W": {"count": 7, "shortest_Å": 2.58, "mean_Å": 2.76}}, "charge_e": 0.23, "volume_Å³": 11.0, "moment_μB": 0.0, "cell's_moment_μB": 1.6}, "jump_Å": 2.21, "neighbours_left_behind": 5, "other_atoms_that_moved_over_1_Å": ["Ni 2.1"], "band": [[0.0, 0.0], [0.1, 0.3], [0.8, 0.82], [1.8, 0.39], [1.9, 0.28], [2.0, 0.77], [2.1], [2.2, 0.98], [2.3, 0.58], [2.3, 0.09], [2.2, -0.32]], "other_bands'_tops_eV": ["1.42", "1.42", "1.55 (unfinished)", "1.78 (unfinished)"], "moved_with_spin": false, "rise_in_the_cell's_pressure_from_start_to_top_GPa": 0.89}}, {"cell": 1, "barrier_eV": {"PBEsol": 1.95, "RPBE": 1.7}, "end_over_start_eV": {"PBEsol": 1.67, "RPBE": 1.39}, "log10_of_the_hop's_rate_per_s": {"100 °C": {"r²SCAN": -12.6, "PBEsol": -13.4, "RPBE": -10.1, "spread": 3.3}, "400 °C": {"r²SCAN": -1.0, "PBEsol": -1.4, "RPBE": 0.4, "spread": 1.8}}, "in_r²SCAN": {"start's_distance_from_the_void_Å": 1.2, "at_the_start": {"neighbours": {"Ni": {"count": 2, "shortest_Å": 2.34, "mean_Å": 2.34}, "W": {"count": 8, "shortest_Å": 2.53, "mean_Å": 2.69}}, "charge_e": -0.33, "volume_Å³": 13.1, "moment_μB": 0.0}, "host_atoms_displaced_over_1_Å_at_the_start": {"Ni": 4, "W": 3}, "rise_in_the_cell's_pressure_on_insertion_GPa": 2.44, "estimated_change_at_a_relaxed_volume_eV": {"solution_energy": -0.09, "barrier": -0.06}, "at_the_top": {"neighbours": {"Ni": {"count": 2, "shortest_Å": 2.07, "mean_Å": 2.08}, "W": {"count": 8, "shortest_Å": 2.42, "mean_Å": 2.69}}, "charge_e": 0.18, "volume_Å³": 10.7, "moment_μB": 0.0, "cell's_moment_μB": 2.1}, "moving_most_across_the_top": "the guest", "at_the_end": {"neighbours": {"Ni": {"count": 2, "shortest_Å": 2.1, "mean_Å": 2.12}, "W": {"count": 7, "shortest_Å": 2.47, "mean_Å": 2.62}}, "charge_e": 0.24, "volume_Å³": 10.6, "moment_μB": 0.0, "cell's_moment_μB": 1.9}, "jump_Å": 2.52, "neighbours_left_behind": 6, "other_atoms_that_moved_over_1_Å": ["W 1.8", "W 1.7", "Ni 1.2", "Ni 1.2"], "band": [[0.0, 0.0], [0.1, 0.16], [0.5, 0.89], [0.9, 1.22], [1.1, 1.05], [1.1, 0.78], [1.2, 0.96], [1.6, 1.51], [2.0, 1.87], [2.4, 1.61], [2.5, 1.54]], "other_bands'_tops_eV": ["2.07", "2.27", "2.33", "2.50 (unfinished)", "2.51 (unfinished)", "2.80 (unfinished)"], "moved_with_spin": false, "rise_in_the_cell's_pressure_from_start_to_top_GPa": 0.73}}, {"cell": 2, "took_the_site_of_a_host_atom": "Ni", "solution_energy_eV": {"r²SCAN": -1.65, "PBEsol": -1.78, "RPBE": -1.39}, "barrier_eV": {"r²SCAN": 2.35, "PBEsol": 2.38, "RPBE": 2.14}, "top_over_the_element_eV": {"r²SCAN": 0.7, "PBEsol": 0.6, "RPBE": 0.74}, "end_over_start_eV": {"r²SCAN": 2.1, "PBEsol": 2.21}, "log10_of_the_hop's_rate_per_s": {"100 °C": {"r²SCAN": -18.9, "PBEsol": -19.2, "RPBE": -16.0, "spread": 3.2}, "400 °C": {"r²SCAN": -4.5, "PBEsol": -4.6, "RPBE": -2.9, "spread": 1.7}}, "in_r²SCAN": {"start's_distance_from_the_void_Å": 1.5, "at_the_start": {"neighbours": {"Ni": {"count": 4, "shortest_Å": 2.29, "mean_Å": 2.41}, "W": {"count": 7, "shortest_Å": 2.57, "mean_Å": 2.79}}, "charge_e": -0.04, "volume_Å³": 12.8, "moment_μB": 0.0, "atoms_near": "Ni -1.53 0.14 1.71; Ni -1.53 -1.87 0.03; Ni -2.35 0.30 -0.57; Ni -0.71 1.84 -1.54; W 1.55 0.57 -1.98; W 2.44 -0.99 0.28; W -0.95 -0.54 -2.43; W 0.66 1.54 2.16; W 0.72 -1.13 2.51; Ni 0.66 -2.82 0.66; W -1.48 2.56 0.69; W 0.67 -2.45 -1.70; W 1.19 2.98 -0.09; Ni 3.00 1.51 0.54"}, "host_atoms_displaced_over_1_Å_at_the_start": {"Ni": 1}, "rise_in_the_cell's_pressure_on_insertion_GPa": 1.85, "estimated_change_at_a_relaxed_volume_eV": {"solution_energy": -0.05, "barrier": -0.1}, "at_the_top": {"neighbours": {"Ni": {"count": 6, "shortest_Å": 2.15, "mean_Å": 2.32}, "W": {"count": 3, "shortest_Å": 2.58, "mean_Å": 2.85}}, "charge_e": 0.65, "volume_Å³": 10.9, "moment_μB": 0.0}, "moving_most_across_the_top": "the guest", "at_the_end": {"neighbours": {"Ni": {"count": 7, "shortest_Å": 2.12, "mean_Å": 2.32}, "W": {"count": 2, "shortest_Å": 2.55, "mean_Å": 2.55}}, "charge_e": 0.55, "volume_Å³": 10.3, "moment_μB": 0.0}, "jump_Å": 2.26, "neighbours_left_behind": 6, "other_atoms_that_moved_over_1_Å": ["Ni 1.8", "Ni 1.7", "W 1.7", "W 1.5", "W 1.2"], "band": [[0.0, 0.0], [0.1, 0.38], [0.2, 0.79], [0.6, 1.47], [1.6, 2.16], [2.3, 0.78], [2.4, 0.45], [2.4, 0.1], [2.4, 0.68], [2.2, 1.87], [2.3, 1.97]], "band's_warnings": ["neb_end_point"], "other_bands'_tops_eV": ["2.70", "2.37 (unfinished)", "2.63 (unfinished)", "3.02 (unfinished)"], "moved_with_spin": false, "rise_in_the_cell's_pressure_from_start_to_top_GPa": 1.31}}, {"cell": 2, "took_the_site_of_a_host_atom": "W", "solution_energy_eV": {"r²SCAN": -2.18, "PBEsol": -2.33, "RPBE": -1.9}, "barrier_eV": {"r²SCAN": 1.92, "PBEsol": 1.92, "RPBE": 1.6}, "top_over_the_element_eV": {"r²SCAN": -0.26, "PBEsol": -0.42}, "end_over_start_eV": {"r²SCAN": 0.34, "PBEsol": 0.39, "RPBE": 0.31}, "log10_of_the_hop's_rate_per_s": {"100 °C": {"r²SCAN": -13.0, "PBEsol": -13.0, "RPBE": -8.8, "spread": 4.2}, "400 °C": {"r²SCAN": -1.2, "PBEsol": -1.2, "RPBE": 1.1, "spread": 2.3}}, "in_r²SCAN": {"start's_distance_from_the_void_Å": 3.7, "at_the_start": {"neighbours": {"Ni": {"count": 6, "shortest_Å": 2.27, "mean_Å": 2.42}, "W": {"count": 5, "shortest_Å": 2.54, "mean_Å": 2.72}}, "charge_e": 0.02, "volume_Å³": 12.3, "moment_μB": 0.0}, "host_atoms_displaced_over_1_Å_at_the_start": {"Ni": 1, "W": 2}, "rise_in_the_cell's_pressure_on_insertion_GPa": 1.64, "estimated_change_at_a_relaxed_volume_eV": {"solution_energy": -0.04, "barrier": -0.06}, "at_the_top": {"neighbours": {"Ni": {"count": 5, "shortest_Å": 2.29, "mean_Å": 2.42}, "W": {"count": 5, "shortest_Å": 2.52, "mean_Å": 2.68}}, "charge_e": -0.06, "volume_Å³": 12.8, "moment_μB": 0.0}, "moving_most_across_the_top": "Ni, 2.3 Å from the guest", "at_the_end": {"neighbours": {"Ni": {"count": 4, "shortest_Å": 2.39, "mean_Å": 2.41}, "W": {"count": 7, "shortest_Å": 2.59, "mean_Å": 2.71}}, "charge_e": -0.17, "volume_Å³": 12.8, "moment_μB": 0.0}, "jump_Å": 2.49, "neighbours_left_behind": 6, "other_atoms_that_moved_over_1_Å": ["Ni 2.6", "Ni 2.4"], "band": [[0.0, 0.0], [0.2, 0.23], [0.7, 0.82], [1.2, 1.39], [1.4, 1.87], [1.7, 2.01], [1.9, 1.84], [2.2, 1.33], [2.4, 0.93], [2.5, 0.48], [2.5, 0.33]], "other_bands'_tops_eV": ["2.44 (unfinished)", "2.77 (unfinished)", "3.32 (unfinished)", "3.34 (unfinished)"], "moved_with_spin": false, "rise_in_the_cell's_pressure_from_start_to_top_GPa": 0.96}}, {"cell": 3, "solution_energy_eV": {"r²SCAN": -0.74, "PBEsol": -0.8, "RPBE": -0.69}, "barrier_eV": {"r²SCAN": 1.44, "PBEsol": 1.49, "RPBE": 1.38}, "top_over_the_element_eV": {"r²SCAN": 0.69, "PBEsol": 0.69, "RPBE": 0.69}, "end_over_start_eV": {"r²SCAN": 1.14, "PBEsol": 1.16, "RPBE": 1.07}, "log10_of_the_hop's_rate_per_s": {"100 °C": {"r²SCAN": -6.5, "PBEsol": -7.2, "RPBE": -5.7, "spread": 1.5}, "400 °C": {"r²SCAN": 2.4, "PBEsol": 2.0, "RPBE": 2.8, "spread": 0.8}}, "in_r²SCAN": {"start's_distance_from_the_void_Å": 0.4, "at_the_start": {"neighbours": {"Ni": {"count": 5, "shortest_Å": 2.14, "mean_Å": 2.19}, "W": {"count": 4, "shortest_Å": 2.44, "mean_Å": 2.58}}, "charge_e": 0.39, "volume_Å³": 9.8, "moment_μB": 0.0}, "host_atoms_displaced_over_1_Å_at_the_start": {}, "rise_in_the_cell's_pressure_on_insertion_GPa": 2.69, "estimated_change_at_a_relaxed_volume_eV": {"solution_energy": -0.11, "barrier": -0.05}, "at_the_top": {"neighbours": {"Ni": {"count": 6, "shortest_Å": 2.09, "mean_Å": 2.36}, "W": {"count": 5, "shortest_Å": 2.38, "mean_Å": 2.72}}, "charge_e": 0.44, "volume_Å³": 10.1, "moment_μB": 0.0}, "moving_most_across_the_top": "Ni, 2.3 Å from the guest", "at_the_end": {"neighbours": {"Ni": {"count": 5, "shortest_Å": 2.23, "mean_Å": 2.38}, "W": {"count": 6, "shortest_Å": 2.46, "mean_Å": 2.84}}, "charge_e": 0.27, "volume_Å³": 11.6, "moment_μB": 0.0}, "jump_Å": 2.25, "neighbours_left_behind": 4, "other_atoms_that_moved_over_1_Å": ["W 1.6", "Ni 1.2", "W 1.0"], "band": [[0.0, 0.0], [0.0, 0.11], [0.6, 0.73], [1.4, 1.34], [1.7, 1.4], [1.8, 1.25], [2.2, 1.14]], "other_bands'_tops_eV": ["1.49", "1.71 (unfinished)", "1.74 (unfinished)", "1.77 (unfinished)", "1.89 (unfinished)"], "moved_with_spin": false, "rise_in_the_cell's_pressure_from_start_to_top_GPa": 0.58}}, {"cell": 3, "solution_energy_eV": {"r²SCAN": -0.52, "PBEsol": -0.57, "RPBE": -0.42}, "barrier_eV": {"r²SCAN": 0.68, "PBEsol": 0.66, "RPBE": 0.53}, "top_over_the_element_eV": {"r²SCAN": 0.16, "PBEsol": 0.1}, "end_over_start_eV": {"r²SCAN": 0.34, "PBEsol": 0.4}, "log10_of_the_hop's_rate_per_s": {"100 °C": {"r²SCAN": 3.8, "PBEsol": 4.0, "RPBE": 5.7, "spread": 1.9}, "400 °C": {"r²SCAN": 8.1, "PBEsol": 8.2, "RPBE": 9.2, "spread": 1.1}}, "in_r²SCAN": {"start's_distance_from_the_void_Å": 0.3, "at_the_start": {"neighbours": {"Ni": {"count": 4, "shortest_Å": 2.11, "mean_Å": 2.17}, "W": {"count": 5, "shortest_Å": 2.43, "mean_Å": 2.63}}, "charge_e": 0.4, "volume_Å³": 10.0, "moment_μB": 0.0}, "host_atoms_displaced_over_1_Å_at_the_start": {}, "rise_in_the_cell's_pressure_on_insertion_GPa": 2.59, "estimated_change_at_a_relaxed_volume_eV": {"solution_energy": -0.1, "barrier": -0.04}, "at_the_top": {"neighbours": {"Ni": {"count": 4, "shortest_Å": 2.13, "mean_Å": 2.31}, "W": {"count": 4, "shortest_Å": 2.43, "mean_Å": 2.54}}, "charge_e": 0.19, "volume_Å³": 11.3, "moment_μB": 0.0, "atoms_near": "Ni 0.78 1.80 -0.84; Ni 0.38 -0.64 -2.15; Ni 0.60 -2.22 -0.02; W 1.53 -0.55 1.80; W -2.13 -0.43 -1.10; W -1.72 -0.02 1.80; Ni 0.30 1.67 1.91; W 2.65 -0.27 -0.91; Ni -1.54 2.48 -0.90; Ni -0.53 -2.18 2.25; Ni -0.76 1.30 -2.82; Ni 2.52 1.67 1.06; W -1.83 -2.84 0.26; Ni -1.20 -2.48 -2.17; Ni -1.84 2.63 1.44"}, "moving_most_across_the_top": "the guest", "at_the_end": {"neighbours": {"Ni": {"count": 4, "shortest_Å": 2.11, "mean_Å": 2.31}, "W": {"count": 5, "shortest_Å": 2.43, "mean_Å": 2.6}}, "charge_e": 0.25, "volume_Å³": 10.7, "moment_μB": 0.0}, "jump_Å": 2.27, "neighbours_left_behind": 5, "other_atoms_that_moved_over_1_Å": [], "band": [[0.0, 0.0], [0.1, 0.23], [0.4, 0.38], [0.9, 0.31], [1.1, 0.43], [1.2, 0.57], [1.5, 0.6], [1.8, 0.56], [2.2, 0.41], [2.3, 0.33]], "other_bands'_tops_eV": ["0.87", "0.93", "1.03 (unfinished)", "1.04 (unfinished)", "1.08 (unfinished)"], "moved_with_spin": false, "rise_in_the_cell's_pressure_from_start_to_top_GPa": 0.5}}], "run_times": ["a search for paths on the learned potential PET-MAD-S 1.6 (101 atoms): 4,094 s on 16 vCPUs (AMD EPYC).", "r²SCAN relaxations and elastic bands in our DFT code, for a guest in a void, 17 runs (101 atoms): 35 to 139 s each on one H100.", "searches for saddles and their ends with a learned potential, and not DFT, 8 runs (101 atoms): 59 to 170 s each on one shared H100.", "searches for lower electronic states, and single points in r²SCAN, PBEsol and RPBE, in our DFT code, 7 runs (100 to 101 atoms): 49 to 189 s each on one H100.", "a search for paths on the learned potential PET-MAD-S 1.6, 2 runs (101 atoms): 1,348 to 1,674 s each on 4 vCPUs (AMD EPYC, Intel Xeon).", "r²SCAN relaxation of an element's crystal in our DFT code (2 atoms): 6 s on 8 vCPUs (AMD EPYC).", "PBEsol relaxation of an element's crystal in our DFT code (2 atoms): 5 s on 8 vCPUs (AMD EPYC).", "RPBE relaxation of an element's crystal in our DFT code (2 atoms): 6 s on 8 vCPUs (AMD EPYC).", "searches for lower electronic states, and single points in r²SCAN, PBEsol and RPBE, in our DFT code, 2 runs (100 atoms): 46 to 49 s each on one H200."]}